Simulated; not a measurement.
{"property": "core-level binding energies and their shifts (XPS)", "surface": "bare zinc-blende ZnS(110)", "species": "HfCl4 (hafnium tetrachloride), adsorbed whole. Its Hf is bonded to 2 S and 1 Zn of the surface; 2 of its Cl are each bonded to 1 Zn of the surface.", "structure_from": "r²SCAN+rVV10 in our DFT code relaxed it, after a search with a learned potential. It's the lowest structure found in which the adsorbate stays whole, and its reactions, which may lead lower, weren't searched for. In that functional it lies at -1.32 eV from the clean slab and the free adsorbate.", "series": ["Core levels after adsorption of the compounds MCl4 on bare zinc-blende ZnS(110), changing the central atom M", "Core levels after adsorption of HfCl4 on the bare (110) faces of zinc-blende semiconductors, changing the compound"], "slab": "The slab was cut from the bulk crystal, with 5 atomic layers and a bare, relaxed back. The lowest 2 are held. Here its cell has 30 Zn, 30 S, Hf and 4 Cl in all, on 1.22 nm², which makes 0.82 of the added species per nm².", "definition": "A binding energy is the energy that takes one electron out of that atom's core shell, with the other electrons relaxed and the nuclei held, as in the main line of an X-ray photoelectron spectrum (XPS). It counts from the clean face's vacuum level, with the substrate's own lines held where they are on the clean face, as spectra are aligned in practice. A measured spectrum counts from the sample's Fermi level, and so lies several eV lower, so it's the distances between the lines here, the substrate's included, that compare with one. A shift is this line less the other, so that a positive one is a higher binding energy. Its initial-state part is the change in the depth of the shell's Kohn–Sham level without a hole, and its final-state part is the rest, which is negative where the hole is better screened. Satellites, multiplets and vibrations are left out.", "method": "Plane-wave PAW DFT in VASP 6.6.1, in r²SCAN, HSE06 and PBEsol, all on that one structure, with a cutoff of 450 eV, real-space projectors, Gaussian smearing of 0.05 eV, a shifted 2×2 mesh, and the Coulomb kernel cut off across the vacuum. The PAW files are Zn, S_GW, Hf_sv_GW and Cl_GW. Each energy is the difference of two self-consistent total energies, with and without the hole (ΔSCF). The hole is spherical and has no spin, and the rest of the core is frozen. The runs have no spin. The electron leaves the slab. Our own classical correction turns the thin slab, with a hole in every cell, into a thick solid with one hole. It treats the hole as a charge in a layered dielectric (after Komsa and Pasquarello, Phys. Rev. Lett. 110, 095505, 2013), whose permittivity is the slab's own answer to a field in r²SCAN. With a hole the bands' fillings are held, with few or no empty bands, so VASP's warnings of too few bands and of their order are expected. The energy is minimised until a step gains under 3 meV, or for at most 16 steps (twice, if those still gain over 30), in PBEsol from the ground state's orbitals, and then in each other functional from the last one's. That aims at the state which grows out of the ground state, though where the hole pulls an empty level down, electrons can drift into it. HSE06 took one point of that mesh, plus r²SCAN's change from there to the whole mesh. Charges are Bader's, from critic2, and count the hole's own. They're only a rough guide to a shift, since a hole makes its atom's basin swell, and the border between two atoms of one element moves easily. So a species' gain of Bader electrons overstates what the hole draws from the slab, most of all where its atom is bonded to the surface. A bond here is a distance within about 0.4 Å of the sum of two covalent radii.", "scale": "The calculation gives only differences, so each functional is made to match one measured line of each element, which no shift depends on: Hf 4f7/2 at 14.2 eV from the Fermi level in hafnium (as given by the X-Ray Data Booklet), with HSE06 made to match r²SCAN on HfCl4 gas instead; Cl 2p3/2 at 207.39 eV in HCl gas (as given by Beach, 1985); Zn 2p3/2 at 1021.8 eV from the Fermi level in zinc (as given by the X-Ray Data Booklet), with HSE06 made to match r²SCAN on ZnMe2 gas instead; S 2p3/2 at 170.2 eV in H2S gas (as given by Jolly, 1980). ", "known_errors": "Our lab check was on bare and ended faces of Si, Ge, diamond and SiC, small organic molecules on Si and Ge, and bare III–V faces. r²SCAN missed 31 measured shifts between two lines of one element in one sample by 0.12 eV on average, or 25% of their mean size (HSE06 by 0.12 eV and PBEsol by 0.14 eV), and by 0.6 at most, and had the right sign in 24 of the 25 of 0.2 eV or more. It missed 6 distances between lines of unlike elements by 0.17 eV on average, or 0.06% (HSE06 by 0.16 eV and PBEsol by 0.24 eV), and by 0.3 at most. In a change of those from one species or surface to another it missed by 0.23 eV, or 25% of the changes' mean size. That met our own marks. It had no case like this one, with such a species on this sort of substrate, so these values' errors may be larger. A transition metal's own line in a compound is less sure: r²SCAN missed 6 measured shifts of Ti, Cr, Fe and Co between gases by 0.45 eV on average, or 18% (HSE06 by 0.30 eV). The scale of Hf and Zn is set in a metallic crystal, and carries over to other materials less well. On such scales r²SCAN's binding energies of gases were off from measurements by -0.1 to +0.1 eV for Sn, -1.2 to -0.3 eV for Ti, -1.1 to -0.3 eV for Cr, +0.3 to +0.4 eV for Fe and +0.2 to +0.9 eV for Co (at most 0.3%), and no other element was tested. A distance between such a line and another element's has that error too, and shifts between like compounds should be surer. On the molecules by which we chose the PAW files, r²SCAN's shifts differed on average from those of all-electron PySCF, whose whole core relaxes, by 0.04 eV for Hf (2%; 3 molecules; 0.25 eV in the final-state part alone), 0.09 eV for Cl (3%; 7 molecules; 0.03 eV in the final-state part alone), 0.14 eV for Zn (6%; 3 molecules; 0.29 eV in the final-state part alone) and 0.29 eV for S (6%; 6 molecules; 0.05 eV in the final-state part alone). In tests on a few insulators and semiconductors, a line moved by 0.03 eV on average and 0.16 at most with the holes twice as far apart, at the same coverage (21 holes, in PBEsol); by 0.03 eV on average and 0.10 at most with a thicker slab (9 holes, in PBEsol); by 0.01 eV on average and 0.08 at most with a finer k-mesh (15 holes, in PBEsol); by 0.03 eV on average and 0.13 at most with a cutoff of 600 eV and exact projectors (9 holes, in r²SCAN). Between our thin slabs of one compound, the distance of the substrate's own lines from each other varies by up to about 0.4 eV (0.7 in SrTiO₃). No shift of a surface species from a free molecule was checked against measurements, and such a one also has the error of the face's vacuum level. The lines are for this coverage, and include the field of the species in the other cells. In three PBEsol tests outside metals, a quarter of the coverage moved a line by 0.14 to 0.37 eV, or 14 to 27% of the species' change to the vacuum level. A line also depends on its structure: bonds 0.02 Å shorter moved one molecule's Hf 4f by 0.22 eV.", "substrate": {"about": "Its own lines are of a hole on one atom near the clean slab's middle, which is only 4 Å under its outermost atoms, moved by their initial-state shifts to the mean of that element's atoms there.", "binding_energy_eV": {"Zn 2p3/2": {"r²SCAN": 1027.33, "HSE06": 1027.37, "PBEsol": 1027.2}, "S 2p3/2": {"r²SCAN": 167.08, "HSE06": 167.06, "PBEsol": 167.17}}, "electronic_permittivity_in_the_slab's_middle_in_r²SCAN": 5.5, "change_of_the_vacuum_level_from_the_clean_face's_in_r²SCAN_eV": 0.52}, "lines": [{"line": "Hf 4f7/2", "atom": "Hf1", "which_is": "Hf in HfCl4, bonded to 4 Cl, and to 2 S and Zn of the surface", "atoms_like_it_with_itself": 1, "bond_lengths_ang": {"Cl": [2.31, 2.31, 2.43, 2.49], "surface S": [2.83, 2.83], "surface Zn": [3.06]}, "height_over_the_clean_face's_outermost_heavy_atom_ang": 2.1, "doubt": "Its energy was slow to settle, probably as electrons drifted into a level that the hole pulls down. So every functional's value may include some or all of that transfer, and a measured line may be split, or lie higher. ", "binding_energy_eV": {"r²SCAN": 22.8, "HSE06": 22.8, "PBEsol": 22.33}, "shifts": [{"from": "free HfCl4's Hf bonded to 4 Cl", "eV": {"r²SCAN": -1.47, "HSE06": -1.47, "PBEsol": -1.56}, "initial-state_part_in_r²SCAN_eV": 0.07, "final-state_part_in_r²SCAN_eV": -1.54}], "in_r²SCAN": {"bader_charge_without_and_with_the_hole_e": [2.35, 2.3], "species'_gain_of_bader_electrons_with_the_hole": 0.38, "correction_for_the_hole's_images_already_included_eV": 2.75}}, {"line": "Cl 2p3/2", "atom": "Cl2", "which_is": "Cl in HfCl4, bonded to Hf, and to Zn of the surface", "atoms_like_it_with_itself": 2, "bond_lengths_ang": {"Hf": [2.49], "surface Zn": [2.38]}, "height_over_the_clean_face's_outermost_heavy_atom_ang": 1.7, "binding_energy_eV": {"r²SCAN": 204.36, "HSE06": 204.35, "PBEsol": 204.34}, "shifts": [{"from": "free HfCl4's Cl bonded to Hf", "eV": {"r²SCAN": -1.77, "HSE06": -1.8, "PBEsol": -1.8}, "initial-state_part_in_r²SCAN_eV": -0.21, "final-state_part_in_r²SCAN_eV": -1.56}], "in_r²SCAN": {"bader_charge_without_and_with_the_hole_e": [-0.62, 0.04], "species'_gain_of_bader_electrons_with_the_hole": 0.22, "correction_for_the_hole's_images_already_included_eV": 2.67}}, {"line": "Cl 2p3/2", "atom": "Cl3", "which_is": "Cl in HfCl4, bonded to Hf", "atoms_like_it_with_itself": 2, "bond_lengths_ang": {"Hf": [2.31]}, "height_over_the_clean_face's_outermost_heavy_atom_ang": 3.5, "binding_energy_eV": {"r²SCAN": 204.19, "HSE06": 204.18, "PBEsol": 204.19}, "shifts": [{"from": "free HfCl4's Cl bonded to Hf", "eV": {"r²SCAN": -1.94, "HSE06": -1.97, "PBEsol": -1.95}, "initial-state_part_in_r²SCAN_eV": -0.63, "final-state_part_in_r²SCAN_eV": -1.31}], "in_r²SCAN": {"bader_charge_without_and_with_the_hole_e": [-0.56, 0.11], "species'_gain_of_bader_electrons_with_the_hole": 0.21, "correction_for_the_hole's_images_already_included_eV": 2.92}}, {"line": "Zn 2p3/2", "atom": "Zn4", "which_is": "surface Zn bonded to 3 S, and to Cl and Hf of the species", "atoms_like_it_with_itself": 1, "bond_lengths_ang": {"S": [2.21, 2.33, 2.33], "species Cl": [2.38], "species Hf": [3.06]}, "height_over_the_clean_face's_outermost_heavy_atom_ang": -0.5, "binding_energy_eV": {"r²SCAN": 1027.56, "HSE06": 1027.6, "PBEsol": 1027.41}, "shifts": [{"from": "the substrate's own line", "eV": {"r²SCAN": 0.23, "HSE06": 0.23, "PBEsol": 0.21}, "initial-state_part_in_r²SCAN_eV": 0.1, "final-state_part_in_r²SCAN_eV": 0.13}], "in_r²SCAN": {"bader_charge_without_and_with_the_hole_e": [0.94, 1.44], "correction_for_the_hole's_images_already_included_eV": 2.45}}, {"line": "S 2p3/2", "atom": "S5", "which_is": "surface S bonded to 3 Zn, and to Hf of the species", "atoms_like_it_with_itself": 2, "bond_lengths_ang": {"Zn": [2.29, 2.33, 2.33], "species Hf": [2.83]}, "height_over_the_clean_face's_outermost_heavy_atom_ang": -0.1, "binding_energy_eV": {"r²SCAN": 167.16, "HSE06": 167.15, "PBEsol": 167.24}, "shifts": [{"from": "the substrate's own line", "eV": {"r²SCAN": 0.08, "HSE06": 0.09, "PBEsol": 0.07}, "initial-state_part_in_r²SCAN_eV": -0.06, "final-state_part_in_r²SCAN_eV": 0.14}], "in_r²SCAN": {"bader_charge_without_and_with_the_hole_e": [-0.99, -0.62], "correction_for_the_hole's_images_already_included_eV": 2.46}}, {"line": "Zn 2p3/2", "atom": "Zn6", "which_is": "surface Zn bonded to 3 S, and to Cl of the species", "atoms_like_it_with_itself": 1, "bond_lengths_ang": {"S": [2.28, 2.28, 2.32], "species Cl": [2.46]}, "height_over_the_clean_face's_outermost_heavy_atom_ang": -0.3, "binding_energy_eV": {"r²SCAN": 1027.22, "HSE06": 1027.25, "PBEsol": 1027.11}, "shifts": [{"from": "the substrate's own line", "eV": {"r²SCAN": -0.12, "HSE06": -0.12, "PBEsol": -0.1}, "initial-state_part_in_r²SCAN_eV": -0.37, "final-state_part_in_r²SCAN_eV": 0.25}], "in_r²SCAN": {"bader_charge_without_and_with_the_hole_e": [0.97, 1.47], "correction_for_the_hole's_images_already_included_eV": 2.42}}], "agreement_of_the_functionals": {"shifts_whose_sign_they_agree_on": 4, "shifts_whose_sign_they_disagree_on": 0, "other_shifts_within_0.1_eV_of_zero_in_one_or_more": 2, "their_mean_span": "0.03 eV, or 4% of the shifts' mean size"}, "clean_face's_top_atoms'_binding_energies_in_r²SCAN_eV": ["S bonded to 3 Zn, 0.0 Å deep: 166.89", "Zn bonded to 3 S, 0.5 Å deep: 1027.67", "Zn bonded to 4 S, 2.0 Å deep: 1027.29"], "structure": {"about": "In Å, with z along the outward normal. The atoms with lines are numbered, and the rest of the species and the slab's nearest atoms follow.", "cell_ang": [[11.391, 0.0, 0.0], [0.0, 10.739, 0.0], [0.0, 0.0, 22.0]], "atoms": ["Hf1 0.00 0.00 0.00", "Cl2 0.00 2.47 -0.31", "Cl3 1.78 -0.01 1.47", "Zn4 0.00 1.68 -2.55", "S5 -1.80 0.25 -2.17", "Zn6 0.00 -3.94 -2.35", "Cl 0.00 -2.39 -0.43", "Cl -1.79 -0.01 1.46", "S 0.00 3.11 -4.24", "S 1.90 -5.16 -2.06", "S -1.90 -5.16 -2.06", "Zn -3.81 1.30 -2.54", "S 0.00 -2.44 -4.12", "Zn -1.85 -1.07 -4.08", "S 1.81 0.25 -2.16", "Zn 0.00 1.63 -6.02", "Zn -1.91 -6.32 -4.03", "Zn 1.91 -6.32 -4.02"]}, "run_times": ["the ground state of a slab in VASP, in PBEsol and then r²SCAN, with its answer to a field (65 atoms): 1,102 s on 16 vCPUs (AMD EPYC).", "the ground state of a slab in VASP, in PBEsol and then r²SCAN and then HSE06 (65 atoms): 932 s on 16 vCPUs (Intel Xeon).", "a core hole of a slab in VASP, in PBEsol and then r²SCAN, 6 runs (65 atoms): 275 to 522 s each on 16 vCPUs (AMD EPYC, Intel Xeon).", "a core hole of a slab in VASP, in PBEsol and then r²SCAN and then HSE06, 6 runs (65 atoms): 684 to 1,345 s each on 16 vCPUs (AMD EPYC, Intel Xeon)."]}